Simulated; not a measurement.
{"step": "SiH2I2* → SiH2I* + I*", "covered_by": "Si*, 18 in the cell, or 14.5 a nm²", "face": "tetragonal WSi₂(112)", "about": "Part of a network of reactions for the thermal atomic layer deposition of WSi2 on itself. The slab was cut from the crystal at rev-vdW-DF2's lattice (a = 3.226, c = 7.858 Å), and is 8.4 Å thick, with its lowest 57% of atoms held and Si outermost. In rev-vdW-DF2 it had the lowest surface energy of 19 endings of 9 low-index faces that aren't polar, each in its smallest cell, at chemical potentials midway between those of the film's equilibria with its two neighbouring solids. In rev-vdW-DF2's tests of this slab with Cl, CO and an adatom, a finer k-mesh than the energies' moved an energy of adsorption by up to 0.005 eV (0.3%), a wider cell (where the site was the same) by 0.04 eV (2.4%), and more held layers by 0.09 eV (5.5%), where the percentages are of those energies' mean size. Its outer atoms shift off their symmetric places, in patterns that lie within 0.02 eV a cell of one another. The film is taken to be this form of the crystal, though it may grow in another, or be amorphous.", "method": "Plane-wave PAW DFT in our DFT code. rev-vdW-DF2 made the structures and vibrations, from starts that learned potentials proposed, and r²SCAN+rVV10, optB88-vdW and RPBE are single points on those structures. optB88-vdW is close kin to rev-vdW-DF2, so their agreement shows little. RPBE has no dispersion, so it binds large fragments too weakly, to the slab and to each other. A star marks what is adsorbed. Energies are electronic, with no zero-point energy unless they say so. PET-MAD ran with D3 dispersion. The slab is W24Si60, with its lowest 48 atoms held, in a cell of 1.24 nm² by 27.5 Å, with a dipole correction. Its k-mesh is 2×2 shifted for structures and 3×3 for energies, which are extrapolated from a Gaussian smearing of 0.2 eV. Each energy had a search for lower electronic states. rev-vdW-DF2's also tested for a magnet, and the other methods have spin only where it found one. In a bond or a structure the slab's atoms are marked (s) and the layer's (l), and z is from the slab's highest atom under the layer alone. Atoms count as bonded within 1.22 times the sum of their covalent radii plus 0.1 Å, and hollows of different stacking aren't told apart. Wavenumbers are with the slab held still, so by the reduced mass the stretch of a bond to one of its atoms is too low, by up to about half where that atom is much the lighter. The layer is held still too, so the stretch of a heavy atom's bond to one of its light atoms can be several times too low. The layer serves as the surface. Its atoms stay near their places in the lowest arrangement found in which all touch the slab, and none of the slab's moves by over about 1.8 Å. Each energy is taken against that layer alone. Whatever the equation names is added to the whole layer. Whether such a layer would form, or last at a process's temperature, isn't tested here. Each reactant and product is at its lowest found, in a cell of its own with the whole layer. But SiH2I2* was sought by landing the free molecule, so a lower form may lie behind a barrier. A path may pass through such a form, and the values still count from the given one.", "the_layer_alone_in_rev-vdW-DF2": {"copies_by_their_bonds": {"Si to 1 Si": 7, "Si to 2 Si and 1 W": 6, "Si to 2 Si": 2, "Si to 1 Si and 1 W": 1, "Si to 3 Si and 1 W": 1, "Si to 3 Si": 1}, "contacts_of_bonding_length_between_copies": {"Si–Si": 27}, "it_rebuilds_the_face": "It moves atoms of the slab by up to about 1.4 Å."}, "search": "The learned potential PET-MAD began 18 scans and 40 guesses with the bonds half made, and refined the lowest. Another search began from a low pose of SiH2I2* that DFT had relaxed. DFT tried only the lowest few paths, and a lower one may exist. Moves between sites are taken to be faster than the step.", "known_errors": ["Against 15 barriers of small molecules on Ru, Rh, Ir and NiAl, derived from measurements (three are those of functionals that match molecular beams, one of them RPBE), the mean absolute error was 0.41 eV (46% of the mean size) in rev-vdW-DF2, 0.50 (55%) in r²SCAN+rVV10, 0.35 (39%) in optB88-vdW and 0.16 (18%) in RPBE. On average rev-vdW-DF2 put the 7 from the gas 0.56 eV (77%) too low, the 5 splittings on the surface 0.29 eV (31%) too low and the 3 recombinations 0.28 eV (22%) too high. In rev-vdW-DF2, 29 differences between them of over 0.2 eV (0.87 on average) were 58% off, and 86% had the right sign. So rev-vdW-DF2 missed our pass mark (0.2 eV and 25%, with differences under 50% off and 85% right in sign). RPBE met it. Trends between faces are barely tested. No measured case had a halogen, a precursor or a large ligand, or was on Mo or a silicide.", "That check is of clean faces. Among spectators only two values were checked, water's binding among O on Ru and CO's barrier to burning among O on Rh (with 0.44 of a layer, against the measured 0.5), and the mean absolute error was 0.18 eV (20% of the mean size) in rev-vdW-DF2, 0.33 (37%) in r²SCAN+rVV10, 0.18 (21%) in optB88-vdW and 0.27 (30%) in RPBE. These are too few for a pass.", "A lower arrangement may exist. A fragment that is no step's reactant has seldom had such a start.", "Of 161 random states and tops on covered faces, a search twice as long from another seed found one lower by over 0.1 eV for 29 (18%), by 1.12 eV at most, and only a higher one for 25. It found one for 1 of the 2 that had none.", "In 14 random cases with no spin in the narrower cells, VASP's r²SCAN+rVV10 gave the saddles' heights over their two ends within 0.008 eV of this program's on average (1.0% of their mean size), and 0.04 eV at worst."], "outcome": "The top is a saddle that was converged on DFT's forces, with a negative curvature along its mode. DFT relaxations from its two sides gave the structures before and after it. Those could stop at 0.05 eV/Å, so either may be a shelf and no true minimum.", "top_above_the_reactants_eV": {"clean": {"rev-vdW-DF2": 0.16, "r²SCAN+rVV10": 0.23, "optB88-vdW": 0.21, "RPBE": 0.33}}, "top_above_the_free_molecule_eV": {"covered": {"rev-vdW-DF2": -0.49, "r²SCAN+rVV10": -0.45, "optB88-vdW": -0.56, "RPBE": 0.38, "range": "0.94 eV, 200% of their mean size (0.11 eV without RPBE)", "signs": "differ, but only by RPBE's"}, "clean": {"rev-vdW-DF2": -0.47, "r²SCAN+rVV10": -0.43, "optB88-vdW": -0.49, "RPBE": 0.51}}, "top_above_the_products_eV": {"covered": {"rev-vdW-DF2": 1.63, "r²SCAN+rVV10": 1.88, "optB88-vdW": 1.66, "RPBE": 1.39, "range": "0.49 eV, 30% of their mean size (0.25 eV without RPBE)"}}, "rise_of_the_top_from_the_clean_face_eV": {"rev-vdW-DF2": -0.02, "r²SCAN+rVV10": -0.02, "optB88-vdW": -0.07, "RPBE": -0.13, "range": "0.11 eV, of values near zero (0.05 eV without RPBE)", "signs": "too near zero to tell"}, "rates": {"about": "By transition-state theory, at kT/h over the highest in free energy of the top and the two sides, with no tunnelling, diffusion or count of equivalent paths. Where two fragments meet, a constant is per site, and is to be multiplied by both coverages. The adsorbate's atoms vibrate harmonically on a rigid slab, with imaginary modes and those under 50 cm⁻¹ raised to that, which understates the entropy of what is loosely bound. They leave out the layer's own vibrations and the entropy of its arrangements.", "°C": [200, 300, 400], "backward": {"rev-vdW-DF2_zero_point_change_to_the_top_eV": 0.0, "rev-vdW-DF2_prefactor_over_the_top_at_300_°C_per_s": "3.1e+12", "log10_rate_constant_per_s": {"rev-vdW-DF2": [-4.8, -1.8, 0.4], "r²SCAN+rVV10": [-7.5, -4.0, -1.5], "optB88-vdW": [-5.1, -2.0, 0.1], "RPBE": [-2.3, 0.3, 2.1], "range": [5.2, 4.3, 3.6], "range_without_RPBE": [2.7, 2.2, 1.9]}}, "from_the_gas": {"about": "Of an ideal gas that is trapped at every collision, and then either leaves or takes this step, on 15 sites a nm².", "collisions_per_site_and_s_at_10_Pa": [4800.0, 4400.0, 4000.0], "log10_chance_per_collision": {"rev-vdW-DF2": [-0.2, -0.7, -1.1], "r²SCAN+rVV10": [-0.4, -0.9, -1.3], "optB88-vdW": [0.0, -0.3, -0.6], "RPBE": [-9.1, -8.2, -7.6], "range": [9.1, 7.9, 7.0], "range_without_RPBE": [0.4, 0.6, 0.7]}}}, "in_rev-vdW-DF2": {"apart": {"SiH2I2*": "no bond to the slab", "I*": "I to 1 Si", "SiH2I*": "Si to 1 Si"}, "along_the_path": {"before": {"eV_against_the_top_on_the_structures_mesh": -0.08, "parting_Si2–I5_Å": 2.49, "bonded": "no bond to the slab"}, "top": {"eV_against_the_top_on_the_structures_mesh": 0.0, "parting_Si2–I5_Å": 2.56, "bonded": "I to 1 Si"}, "after": {"eV_against_the_top_on_the_structures_mesh": -1.52, "parting_Si2–I5_Å": 3.94, "bonded": "Si to 1 Si; I to 1 Si"}}, "at_the_top": {"bonds_to_the_slab_Å": {"I5–Si(l)": [2.96]}, "own_bonds_Å": {"I1–Si2": 2.47, "Si2–H3": 1.49, "Si2–H4": 1.49, "Si2–I5": 2.56}, "bader_charge_e": -0.01, "bader_charges_e": {"I1": -0.47, "Si2": 2.1, "H3": -0.63, "H4": -0.62, "I5": -0.39}, "work_function_eV": {"the_layer_alone": 4.77, "with_it": 4.6}, "wavenumbers_cm-1": "69i 9 23 29 45 70 88 256 339 452 556 757 888 2121 2138", "structure_Å": "I1 0.00 0.00 5.36; Si2 1.77 1.65 4.90; H3 1.98 2.27 6.24; H4 1.45 2.74 3.93; I5 4.19 0.83 4.68; Si(l) 3.76 -0.62 2.13"}}, "notes": ["SiH2I2* is taken as it lands from the gas, with no full bond from its Si to the slab. A form with one may be much lower, and may be the one in which it lands on another face.", "In RPBE the reactant lies above the free molecule at this structure, so barriers and rates from that state mean little there."], "doubts": ["Some of these results are doubtful; see the notes after them."], "notes_on_the_results": {"doubts": ["SiH2I2* moves an atom of the slab or the layer by 1.25 Å, so it doesn't simply lie on the face as that was cut.", "In rev-vdW-DF2 3 of 6 starts of SiH2I2* didn't stay as they were. The lowest of those moved an atom of the surface by 1.7 Å, 0.35 eV above the given state.", "In rev-vdW-DF2 2 of 5 starts of SiH2I* didn't stay as they were. The lowest of those became SiH2* + I*, 0.88 eV below the given state, which may be short-lived."]}, "run_times": ["a search for a fragment's layers with the learned potential PET-MAD (113 atoms): 3,032 s on 16 vCPUs (AMD EPYC).", "anneals by molecular dynamics, and relaxations with a learned potential, and not DFT (102 atoms): 103 s on one shared H100.", "relaxations with a learned potential, and not DFT (102 atoms): 2 s on one shared H100.", "rev-vdW-DF2 relaxation of a slab in our DFT code, 5 runs (102 atoms): 54 to 123 s each on 16 vCPUs (AMD EPYC).", "rev-vdW-DF2 single point on a slab in our DFT code, with a search for lower electronic states, 4 runs (102 to 107 atoms): 28 to 286 s each on 16 vCPUs (AMD EPYC).", "a search for a fragment's poses with the learned potential PET-MAD (107 atoms): 932 s on 16 vCPUs (Intel Xeon).", "a search for a step's saddles with the learned potential PET-MAD, 2 runs (107 atoms): 1,892 to 2,746 s each on 16 vCPUs (AMD EPYC, Intel Xeon).", "rev-vdW-DF2 search for a saddle and its ends in our DFT code, with the learned potential PET-MAD choosing the steps, 2 runs (107 atoms): 736 to 920 s each on 16 vCPUs (AMD EPYC, Intel Xeon).", "r²SCAN+rVV10 single point on a slab in our DFT code, with a search for lower electronic states, 2 runs (102 to 107 atoms): 144 to 154 s each on 16 vCPUs (AMD EPYC).", "optB88-vdW single point on a slab in our DFT code, with a search for lower electronic states, 2 runs (102 to 107 atoms): 45 to 258 s each on 16 vCPUs (AMD EPYC, Intel Xeon).", "RPBE single point on a slab in our DFT code, with a search for lower electronic states, 2 runs (102 to 107 atoms): 51 to 71 s each on 16 vCPUs (AMD EPYC, Intel Xeon).", "rev-vdW-DF2 force constants of an adsorbate by finite differences in our DFT code (107 atoms): 423 s on 16 vCPUs (AMD EPYC)."]}